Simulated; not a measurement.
{"formula": "SrCaIrAl", "space_group": "R3m", "property": "relaxed structure and formation energy", "method": {"name": "r²SCAN+rVV10", "program": "our DFT code", "known_error": "On layered crystals in our tests, it missed measured formation enthalpies by 0.08 eV per atom and volumes by 1.9% on average. Its competing phases and elements may have used any of our builds. Put on one zero, their energies agreed within 0.13 meV per atom in nine of ten, but about one magnetic run in fifty ended in another state."}, "notes": ["A learned potential took the relaxation's first steps, and DFT finished it. No distortion of lower symmetry was looked for, except any that an order of spins or orbitals brings, so the crystal may be unstable against one.", "The values with spin–orbit coupling rest on a further run, with no atom moved. All the others leave it out. In our tests on six compounds, our DFT code and VASP differed by 0.01 eV per atom on average in the coupling's effect on the formation energy.", "The hull is built from a list of measured and predicted phases of these elements, in the same method. Most of those were relaxed by a learned potential and then loosely by DFT, which in a few left the potential's cell as it was.", "In our tests the cohesive energies of 22 transition metals missed by 0.4 eV per atom on average, and a compound carries its elements' errors in proportion.", "The states at the Fermi level are averaged over about 0.1 eV.", "Our list of phases has no other structure of this formula, so none was compared."], "values": {"formation_energy_eV_per_atom": -0.463, "energy_above_hull_meV_per_atom": 69, "cohesive_energy_eV_per_atom": 4.34, "band_gap_eV": 0.0, "states_at_fermi_level_per_eV_per_atom": 0.59, "unenhanced_sommerfeld_coefficient_mJ_per_K2_per_mol_of_atoms": 1.4, "density_g_per_cm3": 4.75, "volume_Å3_per_atom": 30.35, "magnetic_order": "none", "formation_energy_with_spin_orbit_eV_per_atom": -0.449, "band_gap_with_spin_orbit_eV": 0.0, "states_at_fermi_level_with_spin_orbit_per_eV_per_atom": 0.59, "dimensions_of_bonding": 2, "is_polar": true, "nearest_neighbours_Å": {"Ir–Al": 2.44, "Ca–Al": 3.11, "Sr–Ir": 3.27}, "neighbours": {"Sr": "3 Ir at 3.27 Å, 3 Al at 3.28 Å, 1 Ca at 4.12 Å and 6 Sr at 4.23 Å", "Ca": "3 Al at 3.11 Å and 3 Ir at 3.12 Å", "Ir": "3 Al at 2.44 Å, 3 Ca at 3.12 Å and 3 Sr at 3.27 Å", "Al": "3 Ir at 2.44 Å, 3 Ca at 3.11 Å and 3 Sr at 3.28 Å"}, "lowest_mixture_of_other_formulas": [{"formula": "CaIrAl", "space_group": "P4/nmm", "share_of_atoms": 0.75, "formation_energy_eV_per_atom": -0.709, "structure_is_from": "our own calculations"}, {"formula": "Sr", "share_of_atoms": 0.25}], "energy_above_that_mixture_meV_per_atom": 69}, "structure": {"cell": {"a": 4.232, "c": 23.474}, "sites": [["Sr", "3a", 0, 0, 0], ["Ca", "3a", 0, 0, 0.1754], ["Ir", "3a", 0, 0, 0.4259], ["Al", "3a", 0, 0, 0.7601]], "relaxed_in": "r²SCAN+rVV10", "before_relaxation": {"source": "a calculated one from the Alexandria database", "space_group": "R3m", "cell": {"a": 4.271, "c": 23.444}, "sites": [["Sr", "3a", 0, 0, 0], ["Ca", "3a", 0, 0, 0.176], ["Ir", "3a", 0, 0, 0.4265], ["Al", "3a", 0, 0, 0.7604]]}}, "notes_on_the_results": {"notes": ["The strongest bonds, judged by their lengths, form layers, and the shortest contact between those is Sr–Ca at 4.44 Å.", "The formation energy is relative to fcc Sr (ferromagnetic in r²SCAN+rVV10, unlike the real metal; the moments lower that metal by about 8 meV per Sr atom), fcc Ca, fcc Ir and fcc Al.", "No moments survive from a start with parallel spins. The first, coarse run had moments, which died in the relaxation."]}, "run_times": {"relaxation_and_ground_state": ["The learned potential PET-MAD, first guess at the structure, which DFT may not use (4 atoms): 15 s on 4 vCPUs (AMD EPYC).", "Our DFT code, r²SCAN+rVV10 single point, 3 runs (4 atoms): from 8 s (338 k-points, light settings) to 12 s (81 k-points, spin-polarised) on 4 vCPUs (AMD EPYC), summing to 31 s.", "Our DFT code, r²SCAN+rVV10 relaxation, 3 runs (4 atoms): from 18 s (392 k-points, spin-polarised, 6 steps) to 18 s (2,048 k-points, 5 steps) on 16 vCPUs (AMD EPYC), summing to 54 s.", "Our DFT code, r²SCAN+rVV10 single point with band energies (4 atoms, 400 k-points, bands at 213 k-points): 23 s on 4 vCPUs (AMD EPYC).", "Our DFT code, r²SCAN+rVV10 single point with density of states (4 atoms, 1,323 k-points): 11 s on 16 vCPUs (AMD EPYC).", "Our DFT code, r²SCAN+rVV10+SOC single point with density of states (4 atoms, 1,323 k-points): 20 s on 16 vCPUs (AMD EPYC).", "Together these used 27 vCPU-minutes."]}}